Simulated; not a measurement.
{"formula": "BaSbO2Cl", "space_group": "Cmcm", "property": "point defect", "of": {"defect": "Sb on Ba's site"}, "method": {"name": "r²SCAN supercell at one k-point, searched from several starting structures in PBEsol, relaxed in VASP, given its energies by single points in our DFT code, corrected for its size, and set against HSE06's band edges", "program": "VASP 6.6.1 for the supercells' structures, with our DFT code for their energies, our DFT code for the band edges and the permittivity, and pydefect 0.10.1 for the correction", "known_error": "This sort of defect wasn't checked systematically, but donors' levels deeper than 0.1 eV were 0.4 eV from measured ones on average, and anion vacancies' 0.6 eV; formation energies were 0.5 eV off for Schottky and Frenkel pairs, nearly all in halides, and a like calculation of neutral oxygen vacancies was 0.8 eV off. All those tests but the oxygen vacancies' had VASP's energies for the supercells, and not our DFT code's. The cells weren't relaxed again in our DFT code, which would usually change the energies only slightly. A capture's relaxation and emission peak are more sensitive to that."}, "notes": ["Charges from +3 to −3 were calculated, in a supercell of 60 atoms whose images lie 11.1 Å apart. There, at one mean-value k-point, away from Γ, VASP relaxed 27 defect structures with PBEsol, and then, with r²SCAN, the best at each charge that the defect held. A relaxation stops, often at its first step in the second functional, once it is predicted to gain under 4 meV more in the first or 8 meV in the second, and that gain is counted. One that runs out of steps may have up to 50 meV left. The size correction (after Kumagai and Oba) uses a static permittivity of 9.1 to 12.3 by axis.", "The remaining notes are on the crystal's structure and ground state.", "The gap in r²SCAN is typically 20 to 30% too narrow, by our tests."], "caution": "Some of these results are doubtful; see the notes after them.", "values": {"host_band_gap_eV": 3.98, "stable_charges": [1, -1, -3], "further_charges_may_be_stable": true, "transition_levels": [{"charges": "+1/-1", "above_valence_band_eV": 2.89, "below_conduction_band_eV": 1.09}, {"charges": "-1/-3", "above_valence_band_eV": 3.16, "below_conduction_band_eV": 0.82}], "formation_energy_with_fermi_level_at_valence_band_top_eV": {"+1": -1.12, "0": 1.82, "-1": 4.67, "-2": 7.97, "-3": 10.99}, "formation_energy_with_fermi_level_in_mid_gap_eV": 0.87, "growth_for_these_energies": {"favours_the_defect": "most", "chemical_potentials_from_elements_at_0_K_eV": {"Sb": 0.0, "Ba": -5.05}, "in_equilibrium_with": ["elemental Sb", "solid BaCl₂ from the Materials Project", "solid Sb₂O₃ from the Materials Project"]}, "opposite_growth": {"chemical_potentials_from_elements_at_0_K_eV": {"Sb": -0.55, "Ba": -4.06}, "in_equilibrium_with": ["solid BaSb₂O₆ from the Materials Project", "solid Ba₃SbO₃Cl₃ (structure by analogy)", "solid Ba₂Sb₂O₅ from the Materials Project"], "adds_to_formation_energy_eV": 1.54}, "capture_of_a_carrier": {"charge_before": -1, "captures": "hole", "zero_phonon_line_eV": 2.85, "relaxation_energy_eV": 1.02, "mean_phonon_energy_meV": 36, "huang_rhys_factor": null, "classical_barrier_to_nonradiative_capture_eV": 0.83, "emission_peak_if_radiative_eV": 1.84, "emission_width_at_300_K_eV": 0.58}}, "structure": {"cell": {"a": 5.88, "b": 12.924, "c": 5.544}, "sites": [["Ba", "4c", 0, 0.1278, 0.25], ["Sb", "4c", 0, 0.4311, 0.25], ["O", "8e", 0.2837, 0, 0], ["Cl", "4c", 0, 0.7518, 0.25]], "relaxed_in": "r²SCAN", "starting_structure": "a measured one from the Crystallography Open Database"}, "ground_state": {"method": "r²SCAN", "program": "our DFT code", "energy_above_hull_meV_per_atom": 0, "magnetic_order": "none"}, "notes_on_the_results": {"notes": ["Aligned by the mean electrostatic potential, HSE06's valence-band top lies 0.44 eV below r²SCAN's, and its conduction-band bottom 0.23 eV above r²SCAN's, whose gap is 3.31 eV with the supercell's settings. These values leave out spin–orbit coupling, which narrows the ground state's gap by 0.02 eV. Unless it is said below, a deep level stays put while those edges move, so its depth changes by that edge's shift.", "The formation energies and levels are from single points in our DFT code with r²SCAN, at the same k-point, on the structures that VASP relaxed: the perfect cell's and the defect's at charges of +1, 0, −1, −2 and −3. The elements' energies are our DFT code's too, as the chemical potentials are. The structures, the spins, the orbitals that decide which states count and the relaxation that follows a capture are VASP's. So are r²SCAN's own gap and band edges above, and the energy by which the perfect crystal traps a carrier, which therefore compares only roughly with the energies here.", "The level (+1/−1) takes more than one electron at once, but there the charge 0 lies 0.04 eV higher, so near that a negative U isn't shown. The level (−1/−3) takes more than one electron at once (negative U), and there the charge −2 lies 0.15 eV higher.", "At a charge of +1, it has 4 O at 2.15 Å, where Ba had 4 O at 2.73 Å and 4 Cl at 3.18 to 3.35 Å (of which 4 Cl are now 3.45 to 3.75 Å away), and lies 0.6 Å off the site. At a charge of −1, it has 2 O at 2.12 Å and 1 Cl at 3.28 Å, where Ba had 4 O at 2.73 Å and 4 Cl at 3.18 to 3.35 Å (of which 2 O are now 3.44 Å away and 3 Cl are now 3.72 to 4.34 Å away), and lies 1.0 Å off the site. At a charge of −3, it has 1 O at 2.42 Å, 1 Cl at 2.66 Å and 1 Sb at 2.93 Å, where Ba had 4 O at 2.73 Å and 4 Cl at 3.18 to 3.35 Å (of which 3 O are now 3.16 to 4.19 Å away and 3 Cl are now 3.78 to 4.73 Å away), and lies 1.6 Å off the site, and one Cl atom has moved 0.7 Å away from the defect's site.", "At a charge of −1 the defect can capture a hole from the valence-band top, which frees 2.85 eV. The atoms then move, and give 1.02 eV to phonons, so the emission peaks at 1.84 eV. Of that relaxation, 0.29 eV is the correction for the cell's size, mostly for the ions' polarisation beyond it. The motion and its forces are only those within the cell. By the forces that set off that motion, the phonons' mean energy is 36 meV, and so the Huang–Rhys factor is 28. That makes the band 0.45 eV wide at half its height in the cold, and 0.58 eV at 300 K. The two states' parabolas cross 0.83 eV up, which is the classical barrier to capture without light. Any error in HSE06's gap passes into these energies. This capture is at the level (0/−1), 2.85 eV above the valence-band top and 1.13 eV below the conduction-band bottom. That isn't among the levels above, since the state at a charge of 0 misses being stable by 0.04 eV where it comes nearest. In that state, with one unpaired electron and 55% of the atoms' spin on one Sb, it has 4 O at 2.26 Å, where Ba had 4 O at 2.73 Å and 4 Cl at 3.18 to 3.35 Å (of which 4 Cl are now 3.68 to 3.98 Å away), and lies 0.9 Å off the site. Stiff modes rule the phonons' mean energy, and far softer ones may rule the atoms' motion, so that Huang–Rhys factor can't be trusted. The hole is taken from its band's edge, though by this method it first traps itself in this crystal, by 0.46 eV, which would lower the zero-phonon line by as much. In our tests in GaN, this method's emission peaks were 0.15 to 0.9 eV too low.", "Cl₂ and O₂ are taken as no richer than at 1000 K and 1 bar, and all else is at 0 K. With the Fermi level less than 1.12 eV above the valence-band top, or less than 0.32 eV below the conduction-band bottom, its energy is below zero, so it would form until it had pushed the Fermi level back.", "Only the nearest neighbours are listed, so longer bonds may be left out. HSE06 often makes so wide a gap too narrow, by a few tenths of an eV or, in the widest, by over 2 eV, so levels may lie further from one edge or both than is given, and one just inside the true gap may be missed. The edges' error also passes into the formation energies of charged states, and of those with a shallow or localised carrier."]}, "run_times": {"this_property": ["Our DFT code, r²SCAN single point (10 atoms, 48 k-points): 7 s on 4 vCPUs (AMD EPYC).", "Our DFT code, HSE06 single point with band energies (10 atoms, 36 k-points, bands at 3 k-points): 43 s on 16 vCPUs (AMD EPYC).", "Our DFT code, r²SCAN single point with band energies (10 atoms, 90 k-points, bands at 4 k-points): 10 s on 4 vCPUs (AMD EPYC).", "Our DFT code, r²SCAN DFPT Γ-point phonons, permittivity and Born charges with their ground state (10 atoms, 48 k-points, further k-points of its own for the field's response): 26 s on 16 vCPUs (AMD EPYC).", "pydefect, finite-size charge corrections, 31 runs: 2 to 4 s each on 4 vCPUs, summing to 79 s.", "Our DFT code, r²SCAN single point, 6 runs (60 atoms, 1 k-point): from 22 s (charged cell) to 65 s on 4 vCPUs (Intel Xeon), summing to 4.1 min.", "Its runs, timed or not, include those on the perfect crystal, and any on an element, but not those behind its hull of competing phases."]}}